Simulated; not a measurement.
{"formula": "Li2BeSiO4", "space_group": "C222_1", "property": "Bader charges", "method": {"name": "r²SCAN, with Bader's analysis of the density", "program": "our DFT code", "known_error": "In our tests on over 100 crystals, our DFT code's and VASP's mean charges of an element differed by 0.01 e in the median, and by about 0.3 e at most, in perchlorates, where our DFT code's match a calculation with all the electrons."}, "notes": ["A Bader charge is not an oxidation state: in a salt it's usually smaller, and in an alloy it also counts how the atoms share the space.", "Our own script averages the atoms' charges, and gives any maximum of the density on a bond between two like atoms of a non-metal or metalloid to those atoms.", "The remaining notes are on the crystal's structure and ground state.", "A real form can lie above another if it is made at high pressure or temperature. DFT can also misrank two forms, as r²SCAN puts rutile above anatase, and hcp Co above bcc.", "The gap in r²SCAN is typically 20 to 30% too narrow, by our tests."], "values": {"mean_charges_e": {"Li": 0.9, "Be": 1.77, "Si": 3.31, "O": -1.72}, "mean_basin_volumes_Å3": {"Li": 3.0, "Be": 1.4, "Si": 2.8, "O": 15.5}}, "structure": {"cell": {"a": 6.842, "b": 6.903, "c": 6.091}, "sites": [["Li", "4a", 0.1819, 0, 0], ["Li", "4b", 0, 0.3035, 0.25], ["Be", "4a", 0.8193, 0, 0], ["Si", "4b", 0, 0.68, 0.25], ["O", "8c", 0.0307, 0.1861, 0.5332], ["O", "8c", 0.1868, 0.466, 0.7808]], "relaxed_in": "r²SCAN", "starting_structure": "a calculated one from the Materials Project"}, "ground_state": {"method": "r²SCAN", "program": "our DFT code", "energy_above_hull_meV_per_atom": 7, "magnetic_order": "none"}, "notes_on_the_results": {"notes": ["The remaining notes are on the crystal's structure and ground state.", "The crystal lies 7 meV per atom above another structure of this formula, one from the Materials Project in space group Pc."]}, "run_times": {"this_property": ["Our DFT code, r²SCAN single point with Bader charges (16 atoms, 256 k-points): 20 s on 4 vCPUs (AMD EPYC)."]}}